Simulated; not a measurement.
{"formula": "TlAg2F6", "space_group": "P2_1/c", "property": "plasma frequency and Fermi velocity", "method": {"name": "r²SCAN", "program": "The DFT code and BoltzTraP2 26.3.1", "known_error": "In our tests on 28 metals, its plasma frequencies missed the measured ones by 13% in the median and were mostly too high, most of all in the magnets Fe and FeSn, at 1.7 and 2.6 times the measured."}, "notes": ["BoltzTraP2 interpolated the bands from 546 irreducible k-points. The sums over the Fermi surface are at 300 K, without spin–orbit coupling. The plasma frequency is Drude's, unscreened. All electrons are taken to have one mean free path λ, which isn't calculated. Correlations that make electrons heavier are left out.", "These are the figures of the magnetic order that is given, and can change much with that order.", "The remaining notes are on the crystal's structure and ground state.", "Without a U, r²SCAN can turn an insulating oxide or halide with moments into a metal.", "r²SCAN can give a metal moments that are too large, or that the real one lacks, and can choose the wrong order."], "caution": "Some of these results are doubtful; see the notes after them.", "values": {"plasma_frequency_eV": 0.68, "rms_fermi_velocity_1e5_m_per_s": 1.14, "resistivity_times_mean_free_path_1e-16_ohm_m2": 127, "lowest_plasma_frequency_eV": 0.27, "highest_plasma_frequency_eV": 0.95, "resistivity_times_mean_free_path_along_best_axis_1e-16_ohm_m2": 66.8, "resistivity_times_mean_free_path_along_worst_axis_1e-16_ohm_m2": 693, "spin_polarisation_of_current_percent": -100}, "structure": {"cell": {"a": 5.99, "b": 4.952, "c": 11.391, "beta": 119.31}, "sites": [["Tl", "2a", 0, 0, 0], ["Ag", "4e", 0.3157, 0.0414, 0.8181], ["F", "4e", 0.0094, 0.2566, 0.849], ["F", "4e", 0.2909, 0.7091, 0.4759], ["F", "4e", 0.3451, 0.1887, 0.1737]], "relaxed_in": "r²SCAN", "starting_structure": "a calculated one from the Alexandria database"}, "ground_state": {"method": "r²SCAN", "program": "dft", "energy_above_hull_meV_per_atom": 64, "magnetic_order": "ferromagnetic", "kind_of_order_is_decided_in_this_method": false}, "notes_on_the_results": {"notes": ["The plasma frequency is 0.95 eV along b, 0.63 at 13° from a and 0.27 at 13° from the normal to the ab plane, with a root mean square of 0.68.", "The resistivity times λ is 66.8 × 10⁻¹⁶ Ω m² along b, 140 at 11° from a and 693 at 11° from the normal to the ab plane, with a harmonic mean of 127.", "The mean plasma frequency is 0.00 eV for the majority spin and 0.68 eV for the minority spin, which add in squares. In these sums the two spins have 0.00 and 0.22 states per eV and atom. With one relaxation time, the current's spin polarisation is 100%, in favour of the minority spin.", "In this method it has few carriers, whose number rests on a slight overlap of the bands, so these figures are only rough.", "The remaining notes are on the crystal's structure and ground state.", "The magnetic order is undecided, since the lowest states are too close to rank with confidence."]}, "run_times": {"this_property": ["r²SCAN single point with band energies, 6 runs (18 atoms, 320 k-points, spin-polarised): from 18 s (bands at 76 k-points) to 2.3 min (bands at 320 k-points) on 16 vCPUs, summing to 4.7 min.", "BoltzTraP2, band interpolation and Boltzmann transport, 3 runs (18 atoms, 8 bands): from 3 s (76 irreducible k-points) to 3 s (546 irreducible k-points) on 4 vCPUs (AMD EPYC), summing to 9 s.", "Together these used 76 vCPU-minutes."]}}